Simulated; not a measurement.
{"formula": "LaAuAsF", "space_group": "P4/nmm", "property": "Bader charges", "method": {"name": "r²SCAN, with Bader's analysis of the density", "program": "our DFT code", "known_error": "In our tests on over 100 crystals, our DFT code's and VASP's mean charges of an element differed by 0.01 e in the median, and by about 0.3 e at most, in perchlorates, where our DFT code's match a calculation with all the electrons."}, "notes": ["A Bader charge is not an oxidation state: in a salt it's usually smaller, and in an alloy it also counts how the atoms share the space.", "Our own script averages the atoms' charges, and gives any maximum of the density on a bond between two like atoms of a non-metal or metalloid to those atoms.", "Electrons between the atoms, as in an electride, count as an atom's unless the density has a maximum there.", "The values leave out spin–orbit coupling."], "caution": "The crystal's structure or ground state is in some doubt; see the notes after the results.", "values": {"mean_charges_e": {"La": 1.91, "Au": -0.3, "As": -0.76, "F": -0.85}, "mean_basin_volumes_Å3": {"La": 19.9, "Au": 20.3, "As": 23.0, "F": 12.8}}, "structure": {"origin_choice": 2, "cell": {"a": 4.162, "c": 8.77}, "sites": [["La", "2c", 0.25, 0.25, 0.3199], ["Au", "2a", 0.75, 0.25, 0], ["As", "2c", 0.25, 0.25, 0.7967], ["F", "2b", 0.75, 0.25, 0.5]], "relaxed_in": "r²SCAN", "starting_structure": "a calculated one from the Alexandria database"}, "ground_state": {"method": "r²SCAN", "program": "our DFT code", "energy_above_hull_meV_per_atom": 45, "magnetic_order": "none"}, "notes_on_the_results": {"notes": ["The remaining notes are on the crystal's structure and ground state.", "The ground state's bands, in r²SCAN, touch or overlap only slightly, and that functional can close a real gap."]}, "run_times": {"this_property": ["Our DFT code, r²SCAN single point with Bader charges (8 atoms, 576 k-points): 20 s on 4 vCPUs (AMD EPYC)."]}}